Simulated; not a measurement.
{"material": "amorphous Si₀.₅Zn₀.₅O₀.₉₁N₀.₃₉ on Si", "family": "amorphous insulators on silicon, germanium and other cubic channels", "design": {"channel": "Si", "host": "Zn", "guest": "Si", "share": 0.5, "nitrogen": 0.3}, "what": "one periodic stack of amorphous Si₀.₅Zn₀.₅O₀.₉₁N₀.₃₉ and Si(001), with two interfaces", "formula": "Zn33N30O70Si121", "method": "A stack is periodic, with two abrupt interfaces on Si(001), and has no native oxide, interlayer, hydrogen or fixed charge. The insulator has just enough extra anions to take the electrons of the faces' cut bonds. The insulator was melted and quenched between the faces by the learned potential PET-MAD, with every mass set to 25 u, under restraints that keep the channel whole, its back bonds free of anions, the anions apart and the film unpolarised. Then r²SCAN relaxed it for up to about eight steps at one k-point, with the channel's inner planes held, and lined up the two sides by the potentials at their atoms. The insulator's edges are medians over 6 cells of the glass alone, which PET-MAD quenched and r²SCAN relaxed. They are from PBE0 with 1/ε∞ of exact exchange, in one snapshot of PET-MAD's zero-point and 300 K vibrations. The channel's edges are HSE06's at r²SCAN's lattice, with the valence edge raised as spin–orbit coupling raises r²SCAN's. The code is our DFT code, but for the channel's lattice and spin–orbit shift and the glass's ε∞, which are VASP's.", "check_against_measurements": {"summary": "This method failed its check, against internal photoemission from one group on 12 channels and photoemission from seven groups on silicon. Between channels, a change in the insulator's conduction edge over the channel's valence edge was 0.68 eV off (root mean square), where 0.5 was allowed and predicting no change gives 0.70. A change of insulator was 0.69 eV off for electrons, against 0.64, and 0.87 for holes, against 0.92. Without silica, both were about twice as far off as predicting no change. Against internal photoemission, the conduction edges of insulators other than silica lay 0.5 eV too low on silicon, on average, and 0.5 eV too high on germanium. Barriers for holes were 0.7 eV too high on average, and Al₂O₃'s and HfO₂'s on silicon 0.9 to 2.3 eV too high. Nine of the alloy channels weren't compared, SiGe among them. The channel's gap, which the barrier for electrons subtracts, is unchecked, as are the density, the permittivity and the bonds.", "properties": {}}, "caveats": ["The potential feels no long-range field, and it sets where the ions near the interface end up, and so the interface's dipole. Melting eight pairs again in r²SCAN moved their mean barriers by up to 0.7 eV, and the standard errors leave that out.", "A stack has a gap if r²SCAN gives it over 0.3 eV at its one k-point. The others are averaged in, and the mean is unsound if they are the majority.", "By our own rule, a cell is partly crystallised if its cations' strongest Bragg peak is over half a perfect crystal's. Glassy ones have 0.15 to 0.4 of it, and some lie between.", "The hybrid's gaps of these glasses can miss those of real films by about 2 eV either way. Silica's is 9.9 eV against a measured 8.9 (Afanas'ev and Stesmans, 2000)."], "against_photoemission": "This very pair wasn't compared. In the check's Si₀.₅₇Hf₀.₄₃O₁.₂₆N₀.₄₉ on Si, the insulator's conduction edge over the channel's valence edge is 0.38 eV above one group's measured value, and the barrier for holes is 0.60 eV above one group's measured value. Nitrogen moves the valence edge, and this design may miss by another amount.", "this_stack": {"electron_barrier_ev": null, "hole_barrier_ev": null, "r2scan_gap_at_one_k_point_ev": 0.011}, "mean_of_all_stacks": {"electron_barrier_ev": null, "hole_barrier_ev": null, "percent_with_a_gap": 40.0}, "partly_crystallised": false, "strongest_bragg_peak_of_the_cations": 0.168, "mean_atom_of_the_channel_faces": {"bonds_to_insulator_anions": 2.0, "bonds_to_insulator_cations": 0.0, "bonds_along_the_face": 0.0, "share_with_under_four_bonds": 0.0}, "largest_force_left_ev_angstrom": 0.087, "quench_ps": 14.7, "structure_from_learned_potential": {"lattice_angstrom": [[10.88, 0.0, 0.0], [0.0, 10.88, 0.0], [0.0, 0.0, 34.533]], "sites_fractional": [["Si", 0.0224, 0.016, 0.3925], ["Si", 0.2284, 0.2268, 0.393], ["Si", 0.9643, 0.4678, 0.3906], ["Si", 0.2723, 0.7534, 0.3938], ["Si", 0.4688, 0.9753, 0.3974], ["Si", 0.7616, 0.2527, 0.3881], ["Si", 0.5228, 0.5295, 0.3977], ["Si", 0.7508, 0.7195, 0.3972], ["Si", 0.1244, 0.3734, 0.3551], ["Si", 0.3734, 0.1195, 0.355], ["Si", 0.1273, 0.8663, 0.3558], ["Si", 0.3816, 0.6218, 0.3536], ["Si", 0.6164, 0.3744, 0.356], ["Si", 0.8774, 0.1151, 0.3522], ["Si", 0.6325, 0.8757, 0.3614], ["Si", 0.8746, 0.6189, 0.3518], ["Si", 0.0004, 0.2491, 0.3146], ["Si", 0.2474, 0.9961, 0.3153], ["Si", 0.0003, 0.749, 0.3152], ["Si", 0.2504, 0.4992, 0.316], ["Si", 0.4966, 0.2482, 0.3159], ["Si", 0.7462, 0.9939, 0.316], ["Si", 0.5062, 0.7536, 0.3168], ["Si", 0.7434, 0.4955, 0.3146], ["Si", 0.125, 0.125, 0.2757], ["Si", 0.375, 0.375, 0.2757], ["Si", 0.125, 0.625, 0.2757], ["Si", 0.375, 0.875, 0.2757], ["Si", 0.625, 0.125, 0.2757], ["Si", 0.875, 0.375, 0.2757], ["Si", 0.625, 0.625, 0.2757], ["Si", 0.875, 0.875, 0.2757], ["Si", 0.0, 0.0, 0.2363], ["Si", 0.25, 0.25, 0.2363], ["Si", 0.0, 0.5, 0.2363], ["Si", 0.25, 0.75, 0.2363], ["Si", 0.5, 0.0, 0.2363], ["Si", 0.75, 0.25, 0.2363], ["Si", 0.5, 0.5, 0.2363], ["Si", 0.75, 0.75, 0.2363], ["Si", 0.125, 0.375, 0.1969], ["Si", 0.375, 0.125, 0.1969], ["Si", 0.125, 0.875, 0.1969], ["Si", 0.375, 0.625, 0.1969], ["Si", 0.625, 0.375, 0.1969], ["Si", 0.875, 0.125, 0.1969], ["Si", 0.625, 0.875, 0.1969], ["Si", 0.875, 0.625, 0.1969], ["Si", 0.0, 0.25, 0.1575], ["Si", 0.25, 0.0, 0.1575], ["Si", 0.0, 0.75, 0.1575], ["Si", 0.25, 0.5, 0.1575], ["Si", 0.5, 0.25, 0.1575], ["Si", 0.75, 0.0, 0.1575], ["Si", 0.5, 0.75, 0.1575], ["Si", 0.75, 0.5, 0.1575], ["Si", 0.125, 0.125, 0.1181], ["Si", 0.375, 0.375, 0.1181], ["Si", 0.125, 0.625, 0.1181], ["Si", 0.375, 0.875, 0.1181], ["Si", 0.625, 0.125, 0.1181], ["Si", 0.875, 0.375, 0.1181], ["Si", 0.625, 0.625, 0.1181], ["Si", 0.875, 0.875, 0.1181], ["Si", 0.9882, 0.0109, 0.0793], ["Si", 0.2525, 0.2502, 0.0786], ["Si", 0.9992, 0.5043, 0.0765], ["Si", 0.2443, 0.7521, 0.0795], ["Si", 0.503, 0.0023, 0.0785], ["Si", 0.7498, 0.2514, 0.0769], ["Si", 0.4985, 0.5019, 0.0796], ["Si", 0.7539, 0.7511, 0.0776], ["Si", 0.1284, 0.3766, 0.0394], ["Si", 0.3878, 0.1328, 0.0386], ["Si", 0.1172, 0.885, 0.0442], ["Si", 0.3685, 0.6252, 0.0416], ["Si", 0.6292, 0.3851, 0.0394], ["Si", 0.87, 0.1315, 0.034], ["Si", 0.6335, 0.8853, 0.0392], ["Si", 0.8826, 0.6357, 0.0344], ["Si", 0.0273, 0.2369, 0.9975], ["Si", 0.2312, 0.0242, 0.0082], ["Si", 0.99, 0.7934, 0.9971], ["Si", 0.2755, 0.4767, 1.0], ["Si", 0.4945, 0.2791, 0.9982], ["Si", 0.7639, 0.9858, 0.9913], ["Si", 0.5108, 0.7428, 0.0074], ["Si", 0.7233, 0.536, 0.9988], ["N", 0.9358, 0.9536, 0.5126], ["Zn", 0.9108, 0.8233, 0.5483], ["N", 0.921, 0.551, 0.5044], ["O", 0.3526, 0.4721, 0.5542], ["Si", 0.6625, 0.6808, 0.688], ["Si", 0.0062, 0.1765, 0.8221], ["O", 0.2641, 0.9568, 0.9679], ["O", 0.0438, 0.32, 0.6743], ["Si", 0.5107, 0.1507, 0.845], ["O", 0.56, 0.2691, 0.4861], ["N", 0.7094, 0.0965, 0.5034], ["O", 0.8336, 0.6769, 0.8998], ["N", 0.8006, 0.8978, 0.8643], ["O", 0.7655, 0.2411, 0.9115], ["Zn", 0.5331, 0.1489, 0.5279], ["O", 0.1189, 0.2342, 0.581], ["N", 0.6187, 0.0979, 0.8117], ["Zn", 0.5535, 0.1426, 0.7557], ["N", 0.0931, 0.9864, 0.9111], ["O", 0.2566, 0.171, 0.5042], ["O", 0.2115, 0.9991, 0.6883], ["O", 0.1239, 0.1211, 0.4046], ["Zn", 0.6086, 0.9599, 0.479], ["Si", 0.8524, 0.5464, 0.9229], ["Si", 0.8614, 0.7525, 0.8588], ["Zn", 0.4615, 0.783, 0.7597], ["Zn", 0.4699, 0.1888, 0.6669], ["O", 0.2507, 0.807, 0.8315], ["Si", 0.9587, 0.7029, 0.7021], ["O", 0.6254, 0.5535, 0.6643], ["O", 0.969, 0.9664, 0.4342], ["Si", 0.4949, 0.901, 0.6665], ["O", 0.2817, 0.8013, 0.914], ["Zn", 0.2562, 0.6352, 0.8085], ["Zn", 0.2633, 0.1861, 0.56], ["O", 0.6095, 0.6353, 0.9974], ["Zn", 0.4554, 0.6257, 0.4786], ["O", 0.6088, 0.6735, 0.7329], ["O", 0.0232, 0.7568, 0.4747], ["O", 0.3948, 0.545, 0.8315], ["N", 0.4848, 0.3405, 0.6396], ["O", 0.9045, 0.2478, 0.6162], ["N", 0.5887, 0.7831, 0.6594], ["Si", 0.3591, 0.3958, 0.8316], ["Zn", 0.9723, 0.6152, 0.7963], ["Zn", 0.6769, 0.9275, 0.8235], ["O", 0.8709, 0.3505, 0.397], ["O", 0.3667, 0.8668, 0.4053], ["O", 0.2669, 0.3787, 0.8694], ["O", 0.6212, 0.5123, 0.8689], ["N", 0.2156, 0.53, 0.9594], ["O", 0.8732, 0.1257, 0.8066], ["O", 0.0023, 0.2684, 0.9532], ["Si", 0.2651, 0.7687, 0.6353], ["O", 0.8777, 0.4046, 0.7244], ["Zn", 0.0811, 0.4318, 0.8623], ["Si", 0.8434, 0.3073, 0.8766], ["O", 0.5202, 0.8367, 0.5706], ["O", 0.8445, 0.1962, 0.6896], ["O", 0.5643, 0.128, 0.8894], ["Zn", 0.3235, 0.0253, 0.4746], ["Si", 0.3209, 0.0123, 0.7211], ["N", 0.4946, 0.3112, 0.837], ["Zn", 0.3262, 0.5859, 0.706], ["N", 0.1077, 0.5178, 0.8111], ["N", 0.5535, 0.8009, 0.8066], ["O", 0.4269, 0.967, 0.5172], ["O", 0.3912, 0.0605, 0.8392], ["Zn", 0.3608, 0.3115, 0.7398], ["Si", 0.288, 0.6076, 0.5579], ["O", 0.4312, 0.1553, 0.5723], ["N", 0.6978, 0.0239, 0.9484], ["Si", 0.9286, 0.6431, 0.4633], ["O", 0.376, 0.8781, 0.6369], ["O", 0.0059, 0.5695, 0.6844], ["N", 0.4048, 0.1467, 0.7217], ["N", 0.0047, 0.0594, 0.6503], ["Si", 0.7428, 0.1961, 0.8023], ["Si", 0.1433, 0.3959, 0.7819], ["O", 0.6314, 0.6328, 0.4009], ["N", 0.0547, 0.3205, 0.4857], ["N", 0.087, 0.7664, 0.9579], ["Zn", 0.5341, 0.5019, 0.7529], ["O", 0.4595, 0.7971, 0.9668], ["Zn", 0.672, 0.9012, 0.9061], ["Si", 0.0944, 0.9414, 0.6636], ["Si", 0.9383, 0.4148, 0.4771], ["Zn", 0.5886, 0.5279, 0.9238], ["Zn", 0.4775, 0.9982, 0.5936], ["O", 0.082, 0.0515, 0.8279], ["O", 0.8066, 0.3361, 0.4796], ["Zn", 0.5315, 0.664, 0.8501], ["N", 0.7081, 0.2351, 0.7567], ["O", 0.3134, 0.6826, 0.7554], ["O", 0.7963, 0.9863, 0.5714], ["Si", 0.1758, 0.8859, 0.9367], ["O", 0.9269, 0.6769, 0.5722], ["O", 0.0563, 0.2746, 0.79], ["N", 0.2923, 0.3572, 0.7886], ["Si", 0.1834, 0.2615, 0.4752], ["Si", 0.99, 0.5635, 0.5492], ["Zn", 0.6882, 0.6859, 0.7882], ["O", 0.0172, 0.8341, 0.6869], ["O", 0.5636, 0.7903, 0.4928], ["Si", 0.0239, 0.9123, 0.4747], ["Zn", 0.4329, 0.3419, 0.4535], ["O", 0.1231, 0.4322, 0.7354], ["O", 0.969, 0.5564, 0.9517], ["O", 0.8179, 0.7202, 0.4407], ["Si", 0.6504, 0.1578, 0.9277], ["O", 0.433, 0.6044, 0.9196], ["O", 0.3863, 0.3784, 0.9863], ["Zn", 0.4975, 0.716, 0.6134], ["N", 0.2796, 0.272, 0.4374], ["Si", 0.5479, 0.4266, 0.6744], ["O", 0.2508, 0.7134, 0.6786], ["Si", 0.1024, 0.6164, 0.9414], ["Zn", 0.4286, 0.8774, 0.8459], ["Zn", 0.2362, 0.9864, 0.8154], ["Zn", 0.9734, 0.9507, 0.873], ["O", 0.0134, 0.7079, 0.7463], ["N", 0.8328, 0.6843, 0.8168], ["N", 0.7495, 0.3146, 0.8363], ["O", 0.1408, 0.5964, 0.5467], ["Zn", 0.0528, 0.1563, 0.9142], ["O", 0.1731, 0.9275, 0.4773], ["Zn", 0.2939, 0.4938, 0.9104], ["Si", 0.6235, 0.4101, 0.8347], ["O", 0.5379, 0.0332, 0.6486], ["Si", 0.4237, 0.7565, 0.9229], ["O", 0.9023, 0.1921, 0.5448], ["O", 0.7077, 0.1925, 0.4284], ["O", 0.8109, 0.7046, 0.6941], ["Si", 0.7738, 0.2949, 0.7176], ["N", 0.4806, 0.5024, 0.4432], ["O", 0.1333, 0.1305, 0.9971], ["O", 0.6289, 0.4961, 0.7956], ["Si", 0.9573, 0.2069, 0.6589], ["O", 0.5649, 0.2378, 0.9582], ["O", 0.2571, 0.9511, 0.759], ["N", 0.5244, 0.8097, 0.8899], ["O", 0.4354, 0.9094, 0.7107], ["N", 0.3529, 0.7058, 0.5207], ["Si", 0.8391, 0.0623, 0.5314], ["N", 0.321, 0.6683, 0.6024], ["O", 0.1477, 0.8604, 0.6267], ["O", 0.2336, 0.6836, 0.4325], ["Si", 0.4633, 0.8235, 0.5269], ["Si", 0.7021, 0.2307, 0.4741], ["O", 0.4864, 0.0268, 0.4419], ["N", 0.968, 0.5156, 0.4373], ["Zn", 0.2198, 0.7472, 0.483], ["Zn", 0.1749, 0.7886, 0.7426], ["N", 0.7349, 0.5026, 0.951], ["O", 0.9709, 0.4267, 0.5683], ["N", 0.9881, 0.2508, 0.8663], ["Si", 0.0109, 0.4325, 0.704], ["N", 0.4384, 0.4529, 0.711], ["Zn", 0.8899, 0.026, 0.6125], ["O", 0.6565, 0.3429, 0.6932], ["O", 0.1231, 0.6012, 0.8939], ["Zn", 0.4152, 0.3934, 0.5958], ["Si", 0.9808, 0.2789, 0.5753], ["O", 0.8752, 0.8839, 0.9841], ["Zn", 0.1011, 0.7568, 0.8605], ["O", 0.8834, 0.4474, 0.8887]]}, "structure_after_r2scan": {"lattice_angstrom": [[10.88, 0.0, 0.0], [0.0, 10.88, 0.0], [0.0, 0.0, 34.533]], "sites_fractional": [["Si", 0.0227, 0.0175, 0.3919], ["Si", 0.2325, 0.2233, 0.3934], ["Si", 0.9681, 0.469, 0.3905], ["Si", 0.276, 0.7567, 0.3928], ["Si", 0.4749, 0.9756, 0.3964], ["Si", 0.7646, 0.256, 0.3885], ["Si", 0.5253, 0.5299, 0.3982], ["Si", 0.7538, 0.7185, 0.3975], ["Si", 0.1298, 0.3742, 0.3563], ["Si", 0.3764, 0.1192, 0.3547], ["Si", 0.1282, 0.8683, 0.3555], ["Si", 0.3849, 0.6221, 0.3533], ["Si", 0.618, 0.3757, 0.3562], ["Si", 0.8773, 0.1166, 0.3521], ["Si", 0.6367, 0.875, 0.3613], ["Si", 0.8773, 0.6196, 0.3517], ["Si", 0.0027, 0.251, 0.3153], ["Si", 0.2486, 0.9971, 0.3152], ["Si", 0.0014, 0.7501, 0.315], ["Si", 0.252, 0.5001, 0.3159], ["Si", 0.4981, 0.2494, 0.3159], ["Si", 0.7474, 0.995, 0.3157], ["Si", 0.508, 0.7543, 0.3168], ["Si", 0.7446, 0.4968, 0.3149], ["Si", 0.125, 0.125, 0.2757], ["Si", 0.375, 0.375, 0.2757], ["Si", 0.125, 0.625, 0.2757], ["Si", 0.375, 0.875, 0.2757], ["Si", 0.625, 0.125, 0.2757], ["Si", 0.875, 0.375, 0.2757], ["Si", 0.625, 0.625, 0.2757], ["Si", 0.875, 0.875, 0.2757], ["Si", 0.0, 0.0, 0.2363], ["Si", 0.25, 0.25, 0.2363], ["Si", 0.0, 0.5, 0.2363], ["Si", 0.25, 0.75, 0.2363], ["Si", 0.5, 0.0, 0.2363], ["Si", 0.75, 0.25, 0.2363], ["Si", 0.5, 0.5, 0.2363], ["Si", 0.75, 0.75, 0.2363], ["Si", 0.125, 0.375, 0.1969], ["Si", 0.375, 0.125, 0.1969], ["Si", 0.125, 0.875, 0.1969], ["Si", 0.375, 0.625, 0.1969], ["Si", 0.625, 0.375, 0.1969], ["Si", 0.875, 0.125, 0.1969], ["Si", 0.625, 0.875, 0.1969], ["Si", 0.875, 0.625, 0.1969], ["Si", 0.0, 0.25, 0.1575], ["Si", 0.25, 0.0, 0.1575], ["Si", 0.0, 0.75, 0.1575], ["Si", 0.25, 0.5, 0.1575], ["Si", 0.5, 0.25, 0.1575], ["Si", 0.75, 0.0, 0.1575], ["Si", 0.5, 0.75, 0.1575], ["Si", 0.75, 0.5, 0.1575], ["Si", 0.125, 0.125, 0.1181], ["Si", 0.375, 0.375, 0.1181], ["Si", 0.125, 0.625, 0.1181], ["Si", 0.375, 0.875, 0.1181], ["Si", 0.625, 0.125, 0.1181], ["Si", 0.875, 0.375, 0.1181], ["Si", 0.625, 0.625, 0.1181], ["Si", 0.875, 0.875, 0.1181], ["Si", 0.9882, 0.01, 0.0795], ["Si", 0.2511, 0.2495, 0.0786], ["Si", 0.999, 0.5028, 0.0767], ["Si", 0.2446, 0.7513, 0.0797], ["Si", 0.5018, 0.0024, 0.0785], ["Si", 0.7492, 0.2507, 0.0771], ["Si", 0.4972, 0.5018, 0.0801], ["Si", 0.7521, 0.7505, 0.0779], ["Si", 0.1248, 0.3726, 0.0389], ["Si", 0.3832, 0.1292, 0.0382], ["Si", 0.1149, 0.8813, 0.0444], ["Si", 0.3661, 0.622, 0.0417], ["Si", 0.6241, 0.3818, 0.04], ["Si", 0.8671, 0.1284, 0.0341], ["Si", 0.6281, 0.8815, 0.0393], ["Si", 0.8777, 0.631, 0.0348], ["Si", 0.0239, 0.2308, 0.9977], ["Si", 0.2272, 0.0195, 0.0079], ["Si", 0.9829, 0.7895, 0.999], ["Si", 0.2718, 0.4741, 0.001], ["Si", 0.4882, 0.2775, 0.999], ["Si", 0.76, 0.981, 0.9934], ["Si", 0.5071, 0.7378, 0.0075], ["Si", 0.7166, 0.531, 1.0], ["N", 0.949, 0.9567, 0.5126], ["Zn", 0.9257, 0.8276, 0.5488], ["N", 0.9301, 0.5554, 0.5043], ["O", 0.3665, 0.4817, 0.5535], ["Si", 0.6588, 0.6786, 0.6913], ["Si", 0.9941, 0.164, 0.8238], ["O", 0.2583, 0.9499, 0.9674], ["O", 0.0346, 0.3231, 0.6754], ["Si", 0.5042, 0.1442, 0.8474], ["O", 0.5679, 0.2696, 0.488], ["N", 0.721, 0.098, 0.5033], ["O", 0.8234, 0.6662, 0.9025], ["N", 0.7857, 0.8877, 0.8667], ["O", 0.7578, 0.2341, 0.9129], ["Zn", 0.537, 0.1437, 0.5279], ["O", 0.1269, 0.2384, 0.5838], ["N", 0.6077, 0.0913, 0.8129], ["Zn", 0.5453, 0.1401, 0.7569], ["N", 0.0868, 0.9726, 0.9097], ["O", 0.2633, 0.1762, 0.5078], ["O", 0.2065, 0.9939, 0.6913], ["O", 0.123, 0.1231, 0.4038], ["Zn", 0.6217, 0.9632, 0.4774], ["Si", 0.845, 0.5336, 0.925], ["Si", 0.8339, 0.7404, 0.8616], ["Zn", 0.4537, 0.7787, 0.7606], ["Zn", 0.4693, 0.1903, 0.6681], ["O", 0.2382, 0.8025, 0.8267], ["Si", 0.956, 0.7066, 0.7065], ["O", 0.6239, 0.5495, 0.6689], ["O", 0.9703, 0.9672, 0.4336], ["Si", 0.4934, 0.9002, 0.6691], ["O", 0.27, 0.7899, 0.9133], ["Zn", 0.2483, 0.6154, 0.8078], ["Zn", 0.2715, 0.1873, 0.5635], ["O", 0.6089, 0.6361, 0.9943], ["Zn", 0.4634, 0.628, 0.4784], ["O", 0.6005, 0.6703, 0.7357], ["O", 0.0309, 0.7609, 0.4738], ["O", 0.3871, 0.5334, 0.8316], ["N", 0.4767, 0.3449, 0.6413], ["O", 0.9075, 0.248, 0.6157], ["N", 0.5862, 0.7807, 0.662], ["Si", 0.3498, 0.3846, 0.8333], ["Zn", 0.9659, 0.6083, 0.7988], ["Zn", 0.664, 0.921, 0.8249], ["O", 0.8746, 0.3525, 0.3972], ["O", 0.3722, 0.868, 0.4046], ["O", 0.2573, 0.3706, 0.8713], ["O", 0.613, 0.5038, 0.8707], ["N", 0.2092, 0.5265, 0.9601], ["O", 0.8611, 0.111, 0.8094], ["O", 0.9973, 0.2613, 0.953], ["Si", 0.2651, 0.7722, 0.6345], ["O", 0.8655, 0.4011, 0.7254], ["Zn", 0.0702, 0.4261, 0.8648], ["Si", 0.8355, 0.2978, 0.878], ["O", 0.5248, 0.844, 0.5704], ["O", 0.8329, 0.1983, 0.6876], ["O", 0.5597, 0.1179, 0.8912], ["Zn", 0.3314, 0.0379, 0.4726], ["Si", 0.3169, 0.0116, 0.723], ["N", 0.4863, 0.3032, 0.8393], ["Zn", 0.3165, 0.5899, 0.7066], ["N", 0.0971, 0.5054, 0.8127], ["N", 0.5451, 0.7915, 0.808], ["O", 0.4363, 0.9742, 0.5151], ["O", 0.3838, 0.0541, 0.8428], ["Zn", 0.35, 0.3103, 0.7403], ["Si", 0.2967, 0.615, 0.5563], ["O", 0.4391, 0.1528, 0.5738], ["N", 0.6902, 0.0192, 0.9506], ["Si", 0.936, 0.6468, 0.463], ["O", 0.3775, 0.8814, 0.638], ["O", 0.0019, 0.5708, 0.6905], ["N", 0.3996, 0.1463, 0.7223], ["N", 0.0034, 0.0605, 0.6526], ["Si", 0.7343, 0.1866, 0.8038], ["Si", 0.1317, 0.3815, 0.7842], ["O", 0.635, 0.6317, 0.4029], ["N", 0.0639, 0.3265, 0.4851], ["N", 0.0791, 0.7596, 0.9595], ["Zn", 0.5196, 0.5012, 0.7559], ["O", 0.447, 0.7884, 0.9673], ["Zn", 0.6546, 0.8978, 0.9095], ["Si", 0.0911, 0.9392, 0.6655], ["Si", 0.9455, 0.4191, 0.4771], ["Zn", 0.5807, 0.5163, 0.9264], ["Zn", 0.4827, 0.0, 0.5967], ["O", 0.0694, 0.0377, 0.8281], ["O", 0.8139, 0.3406, 0.4806], ["Zn", 0.523, 0.654, 0.8522], ["N", 0.7056, 0.2223, 0.7575], ["O", 0.303, 0.6812, 0.7565], ["O", 0.8076, 0.9862, 0.5708], ["Si", 0.1674, 0.8767, 0.9381], ["O", 0.9409, 0.6805, 0.5723], ["O", 0.0434, 0.2608, 0.7911], ["N", 0.2808, 0.3423, 0.7909], ["Si", 0.192, 0.2623, 0.4771], ["Si", 0.0005, 0.5661, 0.5489], ["Zn", 0.6799, 0.6779, 0.7897], ["O", 0.0088, 0.8313, 0.6864], ["O", 0.5742, 0.7951, 0.4926], ["Si", 0.032, 0.916, 0.4736], ["Zn", 0.4399, 0.3382, 0.4542], ["O", 0.1124, 0.4191, 0.7381], ["O", 0.962, 0.547, 0.9531], ["O", 0.824, 0.7232, 0.4404], ["Si", 0.6433, 0.1521, 0.9298], ["O", 0.4254, 0.5936, 0.9198], ["O", 0.3825, 0.3781, 0.9854], ["Zn", 0.5001, 0.7242, 0.6135], ["N", 0.2893, 0.2543, 0.4389], ["Si", 0.5385, 0.4272, 0.6773], ["O", 0.2496, 0.7104, 0.6762], ["Si", 0.0936, 0.6099, 0.9429], ["Zn", 0.4206, 0.8686, 0.8458], ["Zn", 0.2332, 0.0009, 0.8189], ["Zn", 0.9624, 0.9343, 0.8731], ["O", 0.0088, 0.719, 0.7511], ["N", 0.8236, 0.6704, 0.8196], ["N", 0.7412, 0.3052, 0.8376], ["O", 0.1506, 0.597, 0.5446], ["Zn", 0.0435, 0.1432, 0.9153], ["O", 0.1813, 0.935, 0.4744], ["Zn", 0.289, 0.4763, 0.9136], ["Si", 0.6157, 0.4018, 0.8364], ["O", 0.5397, 0.0327, 0.652], ["Si", 0.4137, 0.7452, 0.9237], ["O", 0.915, 0.1935, 0.5447], ["O", 0.7119, 0.1992, 0.4292], ["O", 0.8064, 0.7032, 0.6996], ["Si", 0.7639, 0.2894, 0.7183], ["N", 0.4792, 0.501, 0.4432], ["O", 0.1307, 0.1251, 0.9949], ["O", 0.6212, 0.4861, 0.7969], ["Si", 0.9523, 0.2079, 0.6595], ["O", 0.557, 0.236, 0.9585], ["O", 0.2575, 0.9597, 0.763], ["N", 0.513, 0.8011, 0.8906], ["O", 0.4307, 0.9074, 0.713], ["N", 0.3613, 0.7132, 0.5194], ["Si", 0.8508, 0.0643, 0.5312], ["N", 0.3249, 0.6786, 0.6004], ["O", 0.1476, 0.8657, 0.6275], ["O", 0.2365, 0.6867, 0.4313], ["Si", 0.4723, 0.8308, 0.5259], ["Si", 0.71, 0.2339, 0.4754], ["O", 0.4967, 0.0283, 0.4405], ["N", 0.9718, 0.5188, 0.4369], ["Zn", 0.2306, 0.7553, 0.4812], ["Zn", 0.1675, 0.7999, 0.7614], ["N", 0.7287, 0.4868, 0.9526], ["O", 0.9795, 0.4292, 0.5682], ["N", 0.9787, 0.2388, 0.8675], ["Si", 0.0011, 0.4301, 0.7068], ["N", 0.4265, 0.4547, 0.713], ["Zn", 0.8944, 0.028, 0.6129], ["O", 0.6396, 0.3347, 0.6968], ["O", 0.108, 0.5976, 0.8948], ["Zn", 0.4168, 0.4035, 0.5968], ["Si", 0.989, 0.2814, 0.576], ["O", 0.8709, 0.8803, 0.984], ["Zn", 0.126, 0.7542, 0.8672], ["O", 0.8771, 0.4387, 0.8896]]}, "definitions": "The barrier for holes is the channel's valence edge less the insulator's, and that for electrons is the insulator's conduction edge less the channel's. By our own rule, the glass's valence edge passes over one filled level for every 20 anions, which in oxides usually puts it 0.2 to 0.7 eV under the highest, and with nitrogen can put it further. Its conduction edge passes over up to as many empty levels that are spread over fewer than ten atoms.", "notes_on_the_results": {"why_null": "Most of this design's stacks have no gap, so charge can cross their interfaces and pin the line-up. The mean barriers are left null, as are those of each stack with no gap."}, "run_times": ["r²SCAN and HSE06 on the channel's crystal in our DFT code (8 atoms): 26 s on 16 vCPUs (Intel Xeon).", "melt, quench and vibrations of the glass with PET-MAD, 6 runs (129 atoms): 1,399 to 3,951 s each on 4 vCPUs (AMD EPYC, Intel Xeon).", "r²SCAN relaxation of the glass in our DFT code, 6 runs (129 atoms): 136 to 1,018 s each on 16 vCPUs (Intel Xeon).", "levels of the glass in our DFT code, once with HSE06 and twice with dielectric-dependent PBE0, 6 runs (129 atoms): 317 to 816 s each on 16 vCPUs (AMD EPYC, Intel Xeon).", "melt and quench of the insulator on the channel with PET-MAD, 10 runs (254 atoms): 746 to 2,133 s each on 16 vCPUs (AMD EPYC, Intel Xeon).", "r²SCAN relaxation of the stack in our DFT code, 10 runs (254 atoms): 187 to 436 s each on 16 vCPUs (AMD EPYC, Intel Xeon)."]}